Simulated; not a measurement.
{"formula": "ScFe2Ga2C", "space_group": "P4/mmm", "property": "orbital make-up of the electronic states", "method": {"name": "r²SCAN, with Löwdin's projections of the states", "program": "our DFT code", "known_error": "In our tests on 61 crystals, our DFT code and VASP agreed within 0.05 eV on a centre and 1 point on a share nine times in ten, but another choice of orbitals often changes a share by 10 to 60% of itself, and typically moves a centre by 0.1 eV, or by 0.3 for an early metal's d and 0.7 for a metal's p."}, "notes": ["Our DFT code projects the states on free atoms' orbitals, made orthogonal by Löwdin's method, and our own script averages over energy, so counts and shares are approximate.", "A shell's centre is the mean energy of the middle 80% of its filled states, over all its element's atoms, and its marks are the means around their 10% and 90% points. Its count includes its share of the bonds, so a formally empty shell has one too.", "Energies are from the Fermi level, and states are counted down to −12 eV, or −17 for Sc 3d, Ga 4s, Ga 4p and C 2p. A shell may have gaps between its marks, so its centre is a mean and needn't be a level. Weight in a distant band can pull a mark far out, and the centre too.", "Densities of states are of both spins, and are converged to about 5%, except beside narrow peaks and in dips. Those at the Fermi level are averaged over about 0.1 eV, so beside a steep edge they take in its tail.", "The rest of the states lies in shells that aren't named, such as most elements' outer s, or in no orbital, as between the atoms. Most metals' empty p shells aren't projected on, so their neighbours' counts and shares take in part of that weight.", "The d shell of Sc is wide enough to take in part of the neighbours' states, so its weight in the filled states and at the Fermi level can be too high.", "The remaining notes are on the crystal's structure and ground state.", "r²SCAN puts the magnetic metals Cr, Fe and Co too low in energy beside many of their compounds, so one that has been made can seem unstable, most of all where that element is among its competing phases.", "r²SCAN can give a metal moments that are too large, or that the real one lacks, and can choose the wrong order."], "caution": "The crystal's structure or ground state is in some doubt; see the notes after the results.", "structure": {"cell": {"a": 3.85, "c": 5.395}, "sites": [["Sc", "1a", 0, 0, 0], ["Fe", "2e", 0, 0.5, 0.5], ["Ga", "2h", 0.5, 0.5, 0.2169], ["C", "1b", 0, 0, 0.5]], "relaxed_in": "r²SCAN", "starting_structure": "a calculated one from the Alexandria database"}, "values": {"filled_shells": {"Sc 3d": {"electrons_per_atom": 1.9, "centre_eV": -2.05, "lower_mark_eV": -6.7, "upper_mark_eV": -0.2}, "Fe 3d": {"electrons_per_atom": 6.7, "centre_eV": -2.93, "lower_mark_eV": -5.5, "upper_mark_eV": -0.9}, "Ga 4s": {"electrons_per_atom": 1.1, "centre_eV": -7.65, "lower_mark_eV": -9.4, "upper_mark_eV": -3.9}, "Ga 4p": {"electrons_per_atom": 2.4, "centre_eV": -3.61, "lower_mark_eV": -8.1, "upper_mark_eV": -1.0}, "C 2p": {"electrons_per_atom": 3.4, "centre_eV": -4.74, "lower_mark_eV": -7.0, "upper_mark_eV": -2.1}}, "states_at_the_fermi_level_per_eV_per_atom": 0.56, "mean_states_per_eV_per_atom_in_ranges_from_the_fermi_level": {"−1.5 to 0 eV": 0.56, "−0.3 to 0 eV": 0.49, "0 to 0.3 eV": 0.38, "0 to 1.5 eV": 0.59}, "shares_at_the_fermi_level_percent": {"Fe 3d": 52, "Sc 3d": 27, "Ga 4p": 11, "C 2p": 3, "Ga 4s": 1, "the rest": 5}, "states_at_the_fermi_level_per_eV_per_atom_of_its_element": {"Sc 3d": 0.91, "Fe 3d": 0.88, "Ga 4s": 0.021, "Ga 4p": 0.19, "C 2p": 0.12}}, "ground_state": {"method": "r²SCAN", "program": "our DFT code", "energy_above_hull_meV_per_atom": 140, "magnetic_order": "antiferromagnetic"}, "notes_on_the_results": {"notes": ["Within 1.5 eV of the Fermi level the density of states, per eV and atom and averaged over about 0.1 eV, is highest (0.85) at −1.20 eV. It stays above half of that from −1.43 to −0.53 eV. Within 1.5 eV of the Fermi level it is lowest (0.32) at −0.35 eV.", "The remaining notes are on the crystal's structure and ground state.", "In its magnetic order, a distortion strains the crystal by up to 1.1%, which is averaged out in the structure that is given."]}, "run_times": {"this_property": ["Our DFT code, r²SCAN single point with density of states (12 atoms, 8×8×8 k-mesh, 14×14×14 k-mesh for the density of states, spin-polarised): 82 s on 16 vCPUs (AMD EPYC)."]}}